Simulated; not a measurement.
{"formula": "LuTa7O19", "space_group": "P-6c2", "property": "vacancy", "of": {"defect": "Ta vacancy", "site": ["Ta", "12l", 0.0268, 0.333, 0.1556], "charge": 0}, "method": {"name": "r²SCAN supercell, relaxed in a fixed cell", "program": "dft", "known_error": "In 25 pure metals the vacancy's energy was 0.3 eV from the measured one on average and up to 1.1 eV off, and five vacancies other than O's in compounds with a gap were 0.2 to 1.1 eV too low; no alloy or metallic compound was checked, and of magnetic compounds only two oxides, whose O vacancies were 0.3 and 0.9 eV too high."}, "notes": ["It is in a supercell of 162 atoms that repeats every 10.7 Å.", "In the compound the chemical potential of Ta is at most its element's, and wherever it is lower, the vacancy costs less by as much.", "Only the neutral defect was calculated, though in a crystal with a gap a charged one may cost less.", "An element's sites are numbered in the order in which the structure lists them.", "The values leave out spin–orbit coupling.", "The remaining notes are on the crystal's structure and ground state.", "In a wide-gap oxide of Ti, V, Nb, Ta, Mo or W, the gap in r²SCAN is typically 0 to 15% below the measured edge of absorption, by our tests.", "With spin–orbit coupling a gap in r²SCAN is usually too narrow, so it needn't be nearer the real one than the gap without."], "caution": "The crystal's structure or ground state is in some doubt; see the notes after the results.", "values": {"formation_energy_with_its_atom_put_in_its_element_eV": 14.99, "the_same_with_no_atom_moved_eV": 20.46, "element_as": "bcc Ta (space group Im-3m)", "change_of_net_moment_muB": 1.0}, "structure": {"cell": {"a": 6.202, "c": 19.881}, "sites": [["Lu", "2a", 0, 0, 0], ["Ta", "2c", "1/3", "2/3", 0], ["Ta", "12l", 0.0268, 0.333, 0.1556], ["O", "4g", 0, 0, 0.1314], ["O", "4h", "1/3", "2/3", 0.1654], ["O", "6k", 0.0457, 0.2909, 0.25], ["O", "12l", 0.0963, 0.3742, 0.0554], ["O", "12l", 0.4206, 0.0869, 0.6531]], "relaxed_in": "r²SCAN", "starting_structure": "a calculated one from the Materials Project"}, "ground_state": {"method": "r²SCAN", "program": "dft", "energy_above_hull_meV_per_atom": 5, "magnetic_order": "none"}, "notes_on_the_results": {"notes": ["Of the sites that DFT relaxed, the cheapest is Ta2.", "Relaxing moves the nearest atoms: 6 O by between 0.24 Å inwards and 0.18 Å outwards. That counts only the distance from the site, and the whole move is up to 2.11 Å. The distances that shorten by 0.4 Å or more, to under 3.6 Å, are 1 O–O from 2.80 to 1.30 Å, 1 O–O from 2.64 to 1.39 Å, 1 O–Ta from 3.76 to 2.92 Å, 1 O–Ta from 4.29 to 2.97 Å, 1 O–Ta from 3.76 to 3.27 Å, 1 O–Ta from 5.35 to 3.58 Å and 14 more, which may include new bonds. One further O atom moves by 1.4 Å.", "The crystal's gap in r²SCAN is 3.81 eV, and the vacancy leaves 1.0 electrons in it, about 0.4 eV above the valence band, and 1.0 empty states in it, about 2.1 eV above the valence band. Further filled levels lie up to about 0.1 eV above the valence band.", "A learned potential (PET-OMat) gave DFT its first guesses. It also pushed the atoms around this vacancy to look for other minima, and the lowest that it reached in that way led DFT to the form that counts. Such a search can miss a still lower one. Ten further starting structures for DFT, on one of the sites, had a new bond or two between the vacancy's anions, or one anion moved into the empty site. Those gave no clearly lower form. Also relaxed: Ta2 from a starting structure with bonded anions, 0.47 eV higher (its largest move is O's 1.45 Å, its shortest new contact is O–O at 1.33 Å and its highest filled level lies about 0.5 eV above the valence band); Ta2 from a starting structure with bonded anions, 0.66 eV higher (its largest move is O's 1.55 Å, its shortest new contact is O–O at 1.32 Å and its highest filled level lies about 0.3 eV above the valence band); Ta2 from a starting structure with an anion in the empty site, 0.74 eV higher (its largest move is O's 1.97 Å, its shortest new contact is O–O at 1.30 Å and its highest filled level lies about 0.4 eV above the valence band); Ta1 from a pushed guess, 1.20 eV higher; Ta2 from a starting structure with bonded anions, 1.32 eV higher; Ta2 from a starting structure with an anion in the empty site, 1.40 eV higher; Ta2 from the undistorted crystal, 1.64 eV higher; Ta2 from a starting structure with an anion in the empty site, 1.65 eV higher; Ta2 from a starting structure with bonded anions, 2.23 eV higher; Ta2 from a starting structure with bonded anions, 2.54 eV higher; Ta2 from a starting structure with bonded anions, 2.74 eV higher; Ta1 from the undistorted crystal, 3.69 eV higher.", "The remaining notes are on the crystal's structure and ground state.", "The ground state's band edges weren't searched for again with spin–orbit coupling, so its gap with that may be too wide."]}, "run_times": {"this_property": ["Choice of a supercell: 1 s on 16 vCPUs (AMD EPYC).", "The learned potential PET-OMat, relaxations of a supercell with a vacancy (161 atoms, 2 defect positions): 7.9 min on 16 vCPUs (AMD EPYC).", "r²SCAN relaxation in a fixed cell, 29 runs (4 k-points): from 2.1 min (161 atoms, 14 steps) to 10 min (161 atoms, spin-polarised, 17 steps) on 16 vCPUs, summing to 2.7 h.", "r²SCAN single point, 33 runs: from 26 s (54 atoms, 54 k-points) to 8.7 min (161 atoms, 18 k-points, spin-polarised) on 16 vCPUs (Intel Xeon), summing to 84 min.", "r²SCAN single point (54 atoms, 12 k-points): 33 s on 4 vCPUs (Intel Xeon).", "Together these used 67 vCPU-hours.", "Its runs, timed or not, include those on the perfect crystal, but not any shared ones behind its element's energy."]}}